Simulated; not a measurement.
{"formula": "CuAl2(SeO3)4", "space_group": "P2_1/c", "property": "orbital make-up of the electronic states", "method": {"name": "r²SCAN+U+rVV10 (U = 3 eV on Cu), with Löwdin's projections of the states", "program": "our DFT code", "known_error": "In our tests on eleven compounds of Cr to Ni, VASP's U, which acts on other orbitals than our DFT code's, gave the d states 1 to 9 points more of the valence edge, in one made the lowest empty state another band's, and moved the d states' centre up by up to 0.4 eV and the anion's p down by up to 0.6 in the five where those were compared, while another choice of orbitals often changes a share by 10 to 60% of itself."}, "notes": ["Our DFT code projects the states on free atoms' orbitals, made orthogonal by Löwdin's method, and our own script averages over energy, so counts and shares are approximate.", "A shell's centre is the mean energy of the middle 80% of its filled states, over all its element's atoms, and its marks are the means around their 10% and 90% points. Its count includes its share of the bonds, so a formally empty shell has one too.", "What a shell has below the lowest energy that is counted, as in the 2s bands of N, O and F, is left out, so its count can be short.", "Energies are from the valence-band top, and states are counted down to −12 eV. A shell may have gaps between its marks, so its centre is a mean and needn't be a level. Weight in a distant band can pull a mark far out, and the centre too.", "The U lowers the filled states of the shell that it acts on and raises the empty ones, so these figures depend on its size.", "The shares of the highest filled and the lowest empty state are means over any states that are degenerate with them. Those within 0.3 eV can differ, since a flatter band nearby can outweigh that state.", "The rest of the states lies in shells that aren't named, such as most elements' outer s, or in no orbital, as between the atoms. Most metals' empty p shells aren't projected on, so their neighbours' counts and shares take in part of that weight.", "These states are calculated without spin–orbit coupling, which would split Se 4p.", "The remaining notes are on the crystal's structure and ground state.", "In our tests on ten oxides and oxychlorides of divalent Cu, the gap in r²SCAN with a U missed measured ones by 0.4 eV on average, and was from 1.0 too narrow to 0.4 too wide.", "r²SCAN+U+rVV10 can choose the wrong magnetic order, or give one to a crystal that really has none."], "caution": "The crystal's structure or ground state is in some doubt; see the notes after the results.", "structure": {"cell": {"a": 16.624, "b": 4.501, "c": 14.632, "beta": 115.43}, "sites": [["Cu", "2a", 0, 0, 0], ["Cu", "2b", 0.5, 0, 0], ["Al", "4e", 0.0768, 0.0812, 0.7274], ["Al", "4e", 0.4216, 0.6016, 0.1533], ["Se", "4e", 0.1077, 0.6064, 0.9011], ["Se", "4e", 0.181, 0.5689, 0.6635], ["Se", "4e", 0.3184, 0.094, 0.9879], ["Se", "4e", 0.3934, 0.1299, 0.2976], ["O", "4e", 0.0093, 0.7494, 0.3965], ["O", "4e", 0.04, 0.114, 0.2982], ["O", "4e", 0.0941, 0.7015, 0.1461], ["O", "4e", 0.1288, 0.0871, 0.0467], ["O", "4e", 0.1414, 0.6244, 0.3466], ["O", "4e", 0.1742, 0.1941, 0.2438], ["O", "4e", 0.3226, 0.6828, 0.5699], ["O", "4e", 0.3573, 0.0996, 0.7106], ["O", "4e", 0.3691, 0.563, 0.4203], ["O", "4e", 0.4077, 0.1907, 0.5591], ["O", "4e", 0.4588, 0.5889, 0.7569], ["O", "4e", 0.4932, 0.23, 0.8871]], "relaxed_in": "r²SCAN+U+rVV10 (U = 3 eV on Cu)", "starting_structure": "a guess, made by putting other elements into another crystal's structure, and relaxing or resizing it with learned potentials"}, "values": {"filled_shells": {"Cu 3d": {"electrons_per_atom": 9.2, "centre_eV": -3.12, "lower_mark_eV": -5.4, "upper_mark_eV": -1.2}, "Al 3p": {"electrons_per_atom": 0.7, "centre_eV": -4.9, "lower_mark_eV": -8.9, "upper_mark_eV": -1.8}, "Se 4p": {"electrons_per_atom": 2.1, "centre_eV": -4.99, "lower_mark_eV": -7.1, "upper_mark_eV": -1.5}, "O 2p": {"electrons_per_atom": 4.9, "centre_eV": -3.09, "lower_mark_eV": -6.9, "upper_mark_eV": -0.8}}, "shares_within_0.3_eV_of_the_valence_band_top_percent": {"O 2p": 73, "Cu 3d": 14, "Se 4p": 6, "Al 3p": 1, "the rest": 7}, "shares_within_0.3_eV_of_the_conduction_band_bottom_percent": {"Cu 3d": 66, "O 2p": 24, "Se 4p": 3, "the rest": 6}, "shares_of_the_highest_filled_state_percent": {"O 2p": 73, "Cu 3d": 12, "Se 4p": 6, "Al 3p": 1, "the rest": 8}, "shares_of_the_lowest_empty_state_percent": {"Cu 3d": 67, "O 2p": 23, "Se 4p": 4, "the rest": 7}}, "ground_state": {"method": "r²SCAN+U+rVV10", "program": "our DFT code", "energy_above_hull_meV_per_atom": 5, "magnetic_order": "antiferromagnetic", "kind_of_order_is_decided_in_this_method": false}, "notes_on_the_results": {"notes": ["The remaining notes are on the crystal's structure and ground state.", "The magnetic order is undecided, since the lowest states are too close to rank with confidence.", "The gap depends on the order: in r²SCAN+U+rVV10 and on the same k-points, another state, with a net moment of 1.0 μB per formula unit, has a gap that is 0.15 eV narrower.", "The electrons with a U may settle in several states, and this is the lowest that a search found in this cell."]}, "run_times": {"this_property": ["Our DFT code, r²SCAN+U+rVV10 single point with density of states (76 atoms, 54 k-points, 240-point k-mesh for the density of states, spin-polarised): 17 min on 32 vCPUs (Intel Xeon)."]}}